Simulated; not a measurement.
{"subject": "Diffusion of Na along the coincidence interface of Cu(111) with Ti-terminated TiN(111)", "series": ["Solutes and the host's own atoms diffusing along the coincidence interface of Cu(111) with Ti-terminated TiN(111), in which the moving element changes", "Diffusion of Na along interfaces of Cu (fcc), in which the liner or cap changes"], "method": "Plane-wave PAW r²SCAN, at a cutoff of 510 eV, with no spin–orbit coupling, zero-point energy, tunnelling or entropy. The periodic cell has 147 sites and one defect, 8.8 Å from its images. Its size is fixed, as are the atoms at its second interface, 14.7 Å away through the Cu and 9.6 Å on the other side. The perfect crystal's cell has 108 sites, and meshes that are about as dense. A learned potential proposed the defect's forms and the hops between them, some of several atoms at once, from 4.5 Å into the Cu, where heights are negative, to 1.0 Å beyond the interface. The guest wasn't tried on the sites of the TiN or inside that, where it may lie lower. An optimiser of ours then relaxed on r²SCAN's forces the forms that might be lowest, and the forms and saddles of the lowest routes, aiming at 0.03 eV/Å, on 6 k-points and with a Gaussian smearing of 0.25 eV. Those runs had no spin. Hops in which atoms pass from site to site in a ring round the cell were left out. Each relaxed hop was traced from end to end, in steps that move no atom by more than about 1 Å, so a short one may have no points but its ends and its top. No frequencies were calculated. Each energy is a single point on 35 k-points, with a search for lower electronic states, extrapolated from a smearing of 0.15 eV. There the program solves a few k-points and interpolates to the rest, and the search's trials take a coarser mesh. The other methods are such single points on r²SCAN's deciding structures, on 35 k-points, scaled to their own volume of Cu: PBEsol (480 eV, lengths × 0.9964) and RPBE (480 eV, lengths × 1.0269). Lengths, charges and moments are r²SCAN's. A route is a chain of hops that carries Na on without end, at least partly along the named direction, and its migration barrier is its highest point over that defect's lowest form. A guest and its vacancy or extra atom travel together, within about half the cell's width, so routes on which they part are left out. Each activation energy counts from the lowest state in its own cell, so where the interface binds the mover it can have a higher one than the crystal and still carry more. An activation energy adds the cost of forming that defect from the lowest state of Na in the same cell, with the host's atoms taken from or given to the perfect crystal.", "known_errors": "In random cases without a gap, a second search, twice as hard and on another potential, changed the easiest direction's value by 0.03 eV on average (2% of the mean value), and by over 0.1 eV in 4 of 32, and the other direction's by 0.02 eV on average (1% of the mean value), and by over 0.1 eV in 3 of 32. In tests, mostly of metals' grain boundaries, a new search in a cell of about twice the area changed the easiest direction's value by 0.15 eV on average (8% of the mean value), and by over 0.1 eV in 7 of 12, and the other direction's by 0.13 eV on average (6% of the mean value), and by over 0.1 eV in 3 of 11. One ordered boundary or interface at 0 K isn't a real one, which is more disordered and has many routes.", "lab_check": "This sort missed its lab check, of activation energies along wires' interfaces. Differences between liners or caps were off by 0.39 eV, or 128% of their measured size. Real liners and caps are often amorphous, and ours are crystals.", "clean_interface": {"method": "r²SCAN", "surface_cells_of_wire_and_partner": [4, 3], "angle_between_their_shortest_lattice_vectors_deg": 30.0, "wire_strain_percent": 0, "partner_principal_strains_percent": [-2.4, -2.4], "wire_thickness_A": 14.7, "partner_thickness_A": 9.6, "wire_atoms_in_a_full_layer": 12, "wire_atoms_added_at_the_interface": 0, "wires_outer_layers": [{"atoms": 12, "spacing_from_the_partners_first_layer_A": 2.27}], "pairs_across_the_interface": {"Cu-N": {"shortest_A": 3.52}, "Cu-Ti": {"shortest_A": 2.5, "within_3.5_A": {"pairs_per_nm2": 54.2, "mean_A": 2.87}}}, "work_of_separation_J_m2": 3.65, "work_of_parting_one_layer_within_the_wire_J_m2": 3.0, "found_by": "learned potentials' searches over translations and the number of the wire's atoms, with the lowest forms relaxed in r²SCAN. The orientation and termination were chosen, and the interface was kept sharp."}, "in_the_perfect_crystal": [{"defect": "Na on a site", "searched": {"PET-MAD": {"starts": 5, "forms": 1}, "r²SCAN": {"forms": 1}}, "forms": [{"form": "A", "Na": {"neighbours_A": {"Cu": [2.61, 2.61, 2.61, 2.61, 2.61, 2.61, 2.61, 2.61, 2.61, 2.61, 2.61, 2.61]}, "next_atom_beyond_those_A": 3.55, "Voronoi_volume_A3": 12.5, "from_the_nearest_Cu_site_A": 0.0, "Bader_charge_e": 0.74}, "over_the_lowest_form_eV": {"r²SCAN": 0.0}}], "lowest_form_over_the_lowest_state_of_Na_here_eV": {"r²SCAN": 0.0, "PBEsol": 0.0, "RPBE": 0.0}}, {"defect": "Na in place of Cu, with one Cu vacancy", "searched": {"PET-MAD": {"starts": 20, "forms": 6, "paths": 8}, "r²SCAN": {"forms": 2, "paths": 2}}, "forms": [{"form": "A", "Na": {"neighbours_A": {"Cu": [2.51, 2.52, 2.52, 2.52, 2.63, 2.63, 2.79, 2.8, 2.8, 2.8, 2.95, 3.2, 3.21]}, "next_atom_beyond_those_A": 3.61, "Voronoi_volume_A3": 14.6, "from_the_nearest_Cu_site_A": 0.47, "Bader_charge_e": 0.75}, "emptiest_Cu_site_before_it_was_emptied": {"neighbours_A": {"Cu": [2.53, 2.53, 2.53, 2.53, 2.53, 2.53, 2.53, 2.53, 2.53, 2.53, 2.53, 2.53]}, "next_atom_beyond_those_A": 3.58, "Voronoi_volume_A3": 11.4}, "nearest_atom_to_that_site_now_A": 2.06, "Na_to_that_A": 2.06, "over_the_lowest_form_eV": {"r²SCAN": 0.0}}, {"form": "B", "Na": {"neighbours_A": {"Cu": [2.6, 2.6, 2.6, 2.6, 2.6, 2.61, 2.61, 2.61, 2.62, 2.62, 2.62, 2.62]}, "next_atom_beyond_those_A": 3.54, "Voronoi_volume_A3": 12.6, "from_the_nearest_Cu_site_A": 0.02, "Bader_charge_e": 0.74}, "emptiest_Cu_site_before_it_was_emptied": {"neighbours_A": {"Cu": [2.53, 2.53, 2.53, 2.53, 2.53, 2.53, 2.53, 2.53, 2.53, 2.53, 2.53, 2.53]}, "next_atom_beyond_those_A": 3.58, "Voronoi_volume_A3": 11.4}, "nearest_atom_to_that_site_now_A": 2.43, "Na_to_that_A": 4.36, "over_the_lowest_form_eV": {"r²SCAN": 0.34}}], "lowest_form_over_the_lowest_state_of_Na_here_eV": {"r²SCAN": 0.81, "PBEsol": 0.9, "RPBE": 0.67}, "main_hops": [{"hop": 1, "between_forms": ["A", "A"], "atoms_that_move_A": [["Na", 1.6]], "Na_at_the_top": {"neighbours_A": {"Cu": [2.44, 2.45, 2.45, 2.45, 2.82, 2.82, 2.82, 2.82]}, "next_atom_beyond_those_A": 3.3, "Voronoi_volume_A3": 15.6, "Bader_charge_e": 0.76}, "top_over_its_two_ends_eV": {"r²SCAN": [0.09, 0.09]}, "top_over_the_lowest_form_eV": {"r²SCAN": 0.09}}, {"hop": 2, "between_forms": ["A", "B"], "atoms_that_move_A": [["Cu", 2.41]], "Cu_at_the_top": {"neighbours_A": {"Cu": [2.33, 2.34, 2.34, 2.35]}, "next_atom_beyond_those_A": 2.72, "Voronoi_volume_A3": 14.3, "Bader_charge_e": 0.03}, "top_over_its_two_ends_eV": {"r²SCAN": [0.8, 0.46]}, "top_over_the_lowest_form_eV": {"r²SCAN": 0.8}}], "lowest_route_in_any_direction": {"hops_in_a_repeat": 7, "repeat_A": 2.53, "highest_hop": 2, "migration_barrier_eV": {"r²SCAN": 0.8, "PBEsol": 0.82, "RPBE": 0.69}}}, {"defect": "Na as an interstitial, or on a site beside an interstitial Cu atom", "not_calculated": "The learned potential put this defect's forms, and any routes that it found, over 1 eV above another's."}], "at_the_interface": [{"defect": "Na on a site", "searched": {"PET-MAD": {"starts": 20, "forms": 4}, "r²SCAN": {"forms": 3}}, "forms": [{"form": "A", "Na": {"height_A": -3.17, "neighbours_A": {"Cu": [2.54, 2.57, 2.59, 2.6, 2.6, 2.62, 2.62, 2.63, 2.64, 2.66, 2.67, 2.68]}, "next_atom_beyond_those_A": 3.39, "Voronoi_volume_A3": 12.7, "from_the_nearest_Cu_site_A": 0.08, "Bader_charge_e": 0.74}, "over_the_lowest_form_eV": {"r²SCAN": 0.0}}, {"form": "B", "Na": {"height_A": -3.2, "neighbours_A": {"Cu": [2.57, 2.58, 2.58, 2.62, 2.62, 2.62, 2.62, 2.62, 2.62, 2.62, 2.63, 2.63]}, "next_atom_beyond_those_A": 3.56, "Voronoi_volume_A3": 12.6, "from_the_nearest_Cu_site_A": 0.03}, "over_the_lowest_form_eV": {"r²SCAN": 0.07}}], "lowest_form_over_the_lowest_state_of_Na_here_eV": {"r²SCAN": 0.0, "PBEsol": 0.0, "RPBE": 0.0}}, {"defect": "Na in place of Cu, with one Cu vacancy", "searched": {"PET-MAD": {"starts": 96, "forms": 62, "paths": 206}, "r²SCAN": {"forms": 14, "paths": 12, "further_tops_looked_at": 15}}, "forms": [{"form": "A", "Na": {"height_A": -2.58, "neighbours_A": {"Cu": [2.49, 2.51, 2.54, 2.58, 2.67, 2.68, 2.82, 2.86, 2.95, 3.0, 3.04, 3.11, 3.14]}, "next_atom_beyond_those_A": 3.61, "Voronoi_volume_A3": 15.2, "from_the_nearest_Cu_site_A": 0.76, "Bader_charge_e": 0.76}, "emptiest_Cu_site_before_it_was_emptied": {"height_A": -1.16, "neighbours_A": {"Cu": [2.4, 2.49, 2.53, 2.53, 2.54, 2.54, 2.54, 2.59, 2.66], "Ti": [2.5]}, "next_atom_beyond_those_A": 3.12, "Voronoi_volume_A3": 12.5}, "nearest_atom_to_that_site_now_A": 1.92, "Na_to_that_A": 1.92, "over_the_lowest_form_eV": {"r²SCAN": 0.0}}, {"form": "B", "Na": {"height_A": -2.69, "neighbours_A": {"Cu": [2.5, 2.52, 2.52, 2.56, 2.66, 2.66, 2.79, 2.82, 2.9, 2.93, 3.03, 3.03, 3.11]}, "next_atom_beyond_those_A": 3.75, "Voronoi_volume_A3": 14.9, "from_the_nearest_Cu_site_A": 0.54, "Bader_charge_e": 0.75}, "emptiest_Cu_site_before_it_was_emptied": {"height_A": -1.16, "neighbours_A": {"Cu": [2.4, 2.49, 2.53, 2.53, 2.54, 2.54, 2.54, 2.59, 2.66], "Ti": [2.5]}, "next_atom_beyond_those_A": 3.12, "Voronoi_volume_A3": 12.5}, "nearest_atom_to_that_site_now_A": 1.92, "Na_to_that_A": 2.2, "over_the_lowest_form_eV": {"r²SCAN": 0.02}}, {"form": "C", "Na": {"height_A": -3.17, "neighbours_A": {"Cu": [2.51, 2.51, 2.53, 2.57, 2.69, 2.71, 2.72, 2.84, 2.84, 2.86, 2.97, 3.03, 3.23]}, "next_atom_beyond_those_A": 3.62, "Voronoi_volume_A3": 14.9, "from_the_nearest_Cu_site_A": 0.53, "Bader_charge_e": 0.75}, "emptiest_Cu_site_before_it_was_emptied": {"height_A": -3.22, "neighbours_A": {"Cu": [2.49, 2.5, 2.51, 2.51, 2.52, 2.53, 2.54, 2.54, 2.54, 2.56, 2.59, 2.6]}, "next_atom_beyond_those_A": 3.46, "Voronoi_volume_A3": 11.5}, "nearest_atom_to_that_site_now_A": 1.99, "Na_to_that_A": 1.99, "over_the_lowest_form_eV": {"r²SCAN": 0.24}}, {"form": "D", "Na": {"height_A": -3.17, "neighbours_A": {"Cu": [2.5, 2.51, 2.52, 2.56, 2.67, 2.72, 2.72, 2.84, 2.87, 2.9, 3.03, 3.03, 3.17]}, "next_atom_beyond_those_A": 3.63, "Voronoi_volume_A3": 15.0, "from_the_nearest_Cu_site_A": 0.56, "Bader_charge_e": 0.75}, "emptiest_Cu_site_before_it_was_emptied": {"height_A": -3.23, "neighbours_A": {"Cu": [2.5, 2.5, 2.5, 2.52, 2.52, 2.52, 2.54, 2.54, 2.54, 2.56, 2.56, 2.56]}, "next_atom_beyond_those_A": 3.57, "Voronoi_volume_A3": 11.4}, "nearest_atom_to_that_site_now_A": 1.95, "Na_to_that_A": 1.95, "over_the_lowest_form_eV": {"r²SCAN": 0.25}}, {"form": "E", "Na": {"height_A": -3.18, "neighbours_A": {"Cu": [2.49, 2.53, 2.54, 2.56, 2.57, 2.64, 2.78, 2.84, 2.85, 2.89, 2.98]}, "next_atom_beyond_those_A": 3.21, "Voronoi_volume_A3": 14.9, "from_the_nearest_Cu_site_A": 0.53, "Bader_charge_e": 0.75}, "emptiest_Cu_site_before_it_was_emptied": {"height_A": -3.22, "neighbours_A": {"Cu": [2.49, 2.5, 2.51, 2.51, 2.52, 2.53, 2.54, 2.54, 2.54, 2.56, 2.59, 2.6]}, "next_atom_beyond_those_A": 3.46, "Voronoi_volume_A3": 11.5}, "nearest_atom_to_that_site_now_A": 1.99, "Na_to_that_A": 1.99, "over_the_lowest_form_eV": {"r²SCAN": 0.29}}, {"form": "F", "Na": {"height_A": -3.16, "neighbours_A": {"Cu": [2.54, 2.59, 2.59, 2.6, 2.6, 2.6, 2.61, 2.62, 2.64, 2.66, 2.68, 2.72]}, "next_atom_beyond_those_A": 3.45, "Voronoi_volume_A3": 12.7, "from_the_nearest_Cu_site_A": 0.3, "Bader_charge_e": 0.74}, "emptiest_Cu_site_before_it_was_emptied": {"height_A": -1.16, "neighbours_A": {"Cu": [2.4, 2.49, 2.53, 2.53, 2.54, 2.54, 2.54, 2.59, 2.66], "Ti": [2.5]}, "next_atom_beyond_those_A": 3.12, "Voronoi_volume_A3": 12.5}, "nearest_atom_to_that_site_now_A": 1.96, "Na_to_that_A": 3.24, "over_the_lowest_form_eV": {"r²SCAN": 0.5}}], "lowest_form_over_the_lowest_state_of_Na_here_eV": {"r²SCAN": 0.49, "PBEsol": 0.61, "RPBE": 0.49}, "main_hops": [{"hop": 1, "between_forms": ["C", "E"], "atoms_that_move_A": [["Na", 1.47]], "Na_at_the_top": {"height_A": -3.18, "neighbours_A": {"Cu": [2.43, 2.47, 2.47, 2.49, 2.69, 2.81, 2.9, 3.0]}, "next_atom_beyond_those_A": 3.18, "Voronoi_volume_A3": 15.7, "Bader_charge_e": 0.76}, "top_over_its_two_ends_eV": {"r²SCAN": [0.1, 0.05]}, "top_over_the_lowest_form_eV": {"r²SCAN": 0.34}}, {"hop": 2, "between_forms": ["E", "one that isn't listed"], "atoms_that_move_A": [["Cu", 2.15]], "Cu_at_the_top": {"height_A": -2.2, "neighbours_A": {"Cu": [2.36, 2.36, 2.38, 2.39]}, "next_atom_beyond_those_A": 2.68, "Voronoi_volume_A3": 14.4, "Bader_charge_e": -0.0}, "top_over_the_lowest_form_eV": {"r²SCAN": 0.78}}, {"hop": 3, "between_forms": ["C", "one that isn't listed"], "atoms_that_move_A": [["Cu", 2.64]], "Cu_at_the_top": {"height_A": -2.27, "neighbours_A": {"Cu": [2.36, 2.36, 2.36, 2.4, 2.67, 2.7, 2.72, 2.77], "Na": [2.83]}, "next_atom_beyond_those_A": 3.18, "Voronoi_volume_A3": 14.0, "Bader_charge_e": -0.02}, "top_over_the_lowest_form_eV": {"r²SCAN": 0.8}}, {"hop": 4, "between_forms": ["one that isn't listed", "one that isn't listed"], "atoms_that_move_A": [["Cu", 2.17]], "Cu_at_the_top": {"height_A": -2.27, "neighbours_A": {"Cu": [2.35, 2.36, 2.37, 2.39]}, "next_atom_beyond_those_A": 2.67, "Voronoi_volume_A3": 14.3, "Bader_charge_e": -0.01}, "top_over_the_lowest_form_eV": {"r²SCAN": 0.81}}, {"hop": 5, "between_forms": ["D", "F"], "atoms_that_move_A": [["Cu", 2.41]], "Cu_at_the_top": {"height_A": -2.28, "neighbours_A": {"Cu": [2.35, 2.37, 2.38, 2.49, 2.54, 2.78, 2.81, 2.91], "Na": [2.71]}, "next_atom_beyond_those_A": 3.09, "Voronoi_volume_A3": 14.3, "Bader_charge_e": -0.02}, "top_over_its_two_ends_eV": {"r²SCAN": [0.61, 0.36]}, "top_over_the_lowest_form_eV": {"r²SCAN": 0.86}}], "lowest_route_along_[-101]": {"highest_hop": 5, "migration_barrier_eV": {"r²SCAN": 0.86, "PBEsol": 0.84, "RPBE": 0.7}}, "lowest_route_along_[1-21]": {"highest_hop": 5, "migration_barrier_eV": {"r²SCAN": 0.86, "PBEsol": 0.84, "RPBE": 0.7}}}, {"defect": "Na as an interstitial, or on a site beside an interstitial Cu atom", "no_result": "No form of it was relaxed at the interface in an otherwise unchanged host."}], "result": {"in the perfect crystal": {"carried_in_r²SCAN_by": "Na in place of Cu, with one Cu vacancy", "activation_energy_eV": {"r²SCAN": 1.61, "PBEsol": 1.72, "RPBE": 1.37}}, "along [-101]": {"carried_in_r²SCAN_by": "Na in place of Cu, with one Cu vacancy", "activation_energy_eV": {"r²SCAN": 1.35, "PBEsol": 1.44, "RPBE": 1.18}}, "along [1-21]": {"carried_in_r²SCAN_by": "Na in place of Cu, with one Cu vacancy", "activation_energy_eV": {"r²SCAN": 1.35, "PBEsol": 1.44, "RPBE": 1.18}}, "segregation_energy_eV_negative_if_bound": {"r²SCAN": -0.03, "PBEsol": -0.04, "RPBE": -0.1}, "easiest_top_over_the_lowest_state_in_the_perfect_crystal_eV": {"r²SCAN": 1.32, "PBEsol": 1.4, "RPBE": 1.08}, "easiest_direction_less_the_perfect_crystal_eV": {"r²SCAN": -0.26, "PBEsol": -0.28, "RPBE": -0.18}, "agreement": "The methods agree on the sign. In r²SCAN, PBEsol and RPBE the activation energy is lower along the interface. They span 0.10 eV, or 36% of the largest.", "with_the_segregation_energy_counted": {"about": "That difference plus the segregation energy is the change in the activation energy of the flux of Na, while it's dilute and in equilibrium with the perfect crystal. A strongly bound one soon fills its sites, and then gains less.", "easiest_direction_less_the_perfect_crystal_eV": {"r²SCAN": -0.29, "PBEsol": -0.32, "RPBE": -0.29}, "agreement": "The methods agree on the sign. In r²SCAN, PBEsol and RPBE that flux has a lower activation energy along the interface. They span 0.03 eV, or 9% of the largest."}, "log10_rates": {"about": "The common logarithm of (kT/h) exp(−E/kT), per second, with that activation energy as E. The prefactor is assumed, and entropies and correlation are left out, so it may be off by a few powers of ten.", "at_100_C": {"easiest direction": {"r²SCAN": -5.3, "PBEsol": -6.6, "RPBE": -3.0, "spread": 3.6}, "perfect crystal": {"r²SCAN": -8.9, "PBEsol": -10.3, "RPBE": -5.6, "spread": 4.7}}, "at_400_C": {"easiest direction": {"r²SCAN": 3.0, "PBEsol": 2.4, "RPBE": 4.3, "spread": 1.9}, "perfect crystal": {"r²SCAN": 1.1, "PBEsol": 0.3, "RPBE": 2.9, "spread": 2.6}}}}, "structures": {"of": "Na in place of Cu, with one Cu vacancy, at the interface, relaxed in r²SCAN", "cell_A": [[7.5849, 4.3791, 0.0], [-7.5849, 4.3791, 0.0], [0.0, 0.0, 24.2582]], "interface_at_z_A": 12.13, "symbols": "N N N Ti Ti Ti N N N Ti Ti Ti N N N Ti Ti Ti Cu Cu Cu Cu Cu Cu Cu Cu Cu Cu Cu Cu Ti Ti Ti N N N Ti Ti Ti N N N Ti Ti Ti Ti Ti Ti N N N Ti Ti Ti N N N Ti Ti Ti Ti Ti Ti N N N Ti Ti Ti N N N Ti Ti Ti Cu Cu Cu Cu Cu Cu Cu Cu Cu Cu Cu Cu Cu Cu Cu Cu Cu Cu Cu Cu Cu Cu Cu Cu Cu Cu Cu Cu Cu Cu Cu Cu Cu Cu Cu Cu Cu Cu Cu Cu Cu Cu Cu Cu Cu Cu Cu Cu Cu Cu Cu Cu Cu Cu Cu Cu Cu Cu Cu Cu Cu Cu Cu Cu Cu Cu Cu Cu Cu Cu Na", "lowest_form_A": [[-1.7, 2.94, 19.38], [0.83, 1.48, 19.42], [3.36, 0.02, 19.42], [2.54, 1.51, 20.56], [-2.52, 4.37, 20.56], [-0.04, 2.94, 20.56], [-4.22, 7.32, 19.38], [-1.7, 5.86, 19.42], [0.83, 4.4, 19.42], [0.01, 5.89, 20.56], [-5.05, 8.75, 20.56], [-2.57, 7.32, 20.56], [0.83, 7.32, 19.38], [3.36, 5.86, 19.42], [5.89, 4.4, 19.42], [5.06, 5.89, 20.56], [0.01, 8.75, 20.56], [2.49, 7.32, 20.56], [0.97, 2.94, 22.84], [2.03, 0.63, 22.84], [4.56, 0.86, 22.84], [-1.7, 2.94, 22.77], [-1.56, 7.32, 22.84], [-0.5, 5.01, 22.84], [2.03, 5.24, 22.84], [-4.22, 7.32, 22.77], [3.5, 7.32, 22.84], [4.56, 5.01, 22.84], [7.08, 5.24, 22.84], [0.83, 7.32, 22.77], [2.51, 1.53, 13.29], [-2.54, 4.38, 13.26], [-0.04, 2.98, 13.32], [-0.86, 1.49, 14.4], [1.65, 0.04, 14.4], [1.66, 2.96, 14.46], [3.36, 0.04, 15.64], [-1.7, 2.96, 15.65], [0.82, 1.49, 15.64], [-0.01, 0.03, 16.91], [-0.02, 2.95, 16.92], [2.51, 1.49, 16.92], [1.67, 2.94, 18.19], [-0.85, 1.48, 18.18], [1.68, 0.03, 18.18], [-0.01, 5.92, 13.25], [-5.06, 8.76, 13.28], [-2.54, 7.34, 13.27], [-3.38, 5.87, 14.42], [-0.86, 4.44, 14.43], [-0.85, 7.36, 14.4], [0.82, 4.42, 15.65], [-4.22, 7.33, 15.66], [-1.7, 5.87, 15.64], [-2.54, 4.41, 16.91], [-2.54, 7.33, 16.91], [-0.01, 5.88, 16.91], [-0.86, 7.32, 18.18], [-3.38, 5.86, 18.19], [-0.85, 4.41, 18.19], [5.04, 5.9, 13.27], [-0.02, 8.8, 13.11], [2.5, 7.34, 13.26], [1.67, 5.87, 14.41], [4.2, 4.42, 14.42], [4.18, 7.34, 14.44], [5.89, 4.42, 15.62], [0.82, 7.34, 15.62], [3.35, 5.88, 15.64], [2.52, 4.41, 16.92], [2.51, 7.33, 16.91], [5.04, 5.87, 16.91], [4.2, 7.32, 18.18], [1.68, 5.86, 18.18], [4.21, 4.41, 18.18], [2.15, 2.13, 0.66], [3.39, -0.03, 0.66], [0.84, -0.04, 0.66], [-0.39, 2.18, 0.66], [3.42, 1.38, 2.73], [2.15, 3.56, 2.73], [-0.37, 3.57, 2.72], [0.89, 1.38, 2.73], [-0.34, 0.6, 4.8], [-1.61, 2.79, 4.77], [0.92, 2.79, 4.81], [2.18, 0.61, 4.81], [0.95, -0.17, 6.89], [-0.32, 2.01, 6.87], [2.2, 2.01, 6.91], [3.47, -0.16, 6.86], [-0.29, 3.46, 8.9], [3.52, 1.25, 8.93], [2.26, 3.46, 8.95], [1.29, 2.86, 11.23], [2.63, 0.3, 11.15], [-1.33, 2.61, 11.06], [-0.38, 6.52, 0.65], [0.86, 4.35, 0.66], [-1.69, 4.33, 0.65], [-2.92, 6.56, 0.66], [0.9, 5.76, 2.71], [-0.38, 7.94, 2.72], [-2.91, 7.95, 2.72], [-1.64, 5.76, 2.7], [-2.87, 4.98, 4.77], [-4.15, 7.17, 4.79], [-1.62, 7.17, 4.78], [-0.34, 4.98, 4.76], [-1.57, 4.2, 6.82], [-2.85, 6.4, 6.84], [-0.31, 6.38, 6.79], [0.96, 4.2, 6.86], [-2.81, 7.79, 8.92], [-1.52, 5.62, 8.84], [0.99, 5.64, 8.9], [-0.33, 7.71, 8.85], [-1.31, 7.04, 11.02], [-0.15, 4.79, 10.99], [-2.6, 4.98, 10.88], [-3.94, 7.06, 11.05], [4.68, 6.51, 0.65], [5.92, 4.34, 0.66], [3.36, 4.34, 0.66], [2.14, 6.57, 0.66], [5.95, 5.75, 2.72], [4.68, 7.94, 2.71], [2.15, 7.96, 2.73], [3.42, 5.76, 2.71], [2.18, 4.99, 4.78], [0.92, 7.18, 4.78], [3.45, 7.18, 4.78], [4.71, 4.98, 4.78], [3.47, 4.2, 6.85], [2.21, 6.4, 6.84], [4.73, 6.41, 6.81], [6.01, 4.21, 6.85], [2.31, 7.76, 8.94], [3.53, 5.62, 8.88], [5.92, 5.64, 8.88], [4.81, 7.83, 8.91], [3.84, 6.98, 11.04], [5.0, 4.75, 11.02], [2.38, 5.06, 10.92], [1.09, 7.13, 11.03], [0.78, 1.09, 9.55]], "top_of_the_easiest_route_A": [[-1.7, 2.94, 19.38], [0.83, 1.48, 19.42], [3.36, 0.02, 19.42], [2.54, 1.51, 20.56], [-2.52, 4.37, 20.56], [-0.04, 2.94, 20.56], [-4.22, 7.32, 19.38], [-1.7, 5.86, 19.42], [0.83, 4.4, 19.42], [0.01, 5.89, 20.56], [-5.05, 8.75, 20.56], [-2.57, 7.32, 20.56], [0.83, 7.32, 19.38], [3.36, 5.86, 19.42], [5.89, 4.4, 19.42], [5.06, 5.89, 20.56], [0.01, 8.75, 20.56], [2.49, 7.32, 20.56], [0.97, 2.94, 22.84], [2.03, 0.63, 22.84], [4.56, 0.86, 22.84], [-1.7, 2.94, 22.77], [-1.56, 7.32, 22.84], [-0.5, 5.01, 22.84], [2.03, 5.24, 22.84], [-4.22, 7.32, 22.77], [3.5, 7.32, 22.84], [4.56, 5.01, 22.84], [7.08, 5.24, 22.84], [0.83, 7.32, 22.77], [2.52, 1.52, 13.31], [-2.54, 4.38, 13.25], [-0.02, 2.98, 13.31], [-0.85, 1.49, 14.41], [1.65, 0.04, 14.4], [1.67, 2.96, 14.46], [3.36, 0.03, 15.64], [-1.7, 2.96, 15.65], [0.82, 1.48, 15.64], [-0.01, 0.03, 16.91], [-0.01, 2.95, 16.92], [2.51, 1.49, 16.92], [1.67, 2.94, 18.19], [-0.85, 1.48, 18.19], [1.68, 0.03, 18.18], [-0.01, 5.92, 13.27], [-5.06, 8.75, 13.27], [-2.54, 7.34, 13.28], [-3.37, 5.86, 14.42], [-0.86, 4.43, 14.43], [-0.85, 7.36, 14.41], [0.83, 4.42, 15.65], [-4.22, 7.33, 15.66], [-1.7, 5.87, 15.64], [-2.54, 4.41, 16.91], [-2.54, 7.33, 16.92], [-0.01, 5.87, 16.91], [-0.86, 7.32, 18.18], [-3.38, 5.86, 18.19], [-0.85, 4.41, 18.19], [5.03, 5.89, 13.3], [-0.02, 8.82, 13.09], [2.5, 7.34, 13.26], [1.67, 5.87, 14.41], [4.2, 4.42, 14.44], [4.19, 7.34, 14.44], [5.9, 4.42, 15.63], [0.83, 7.34, 15.63], [3.35, 5.87, 15.65], [2.52, 4.41, 16.92], [2.51, 7.33, 16.91], [5.05, 5.87, 16.92], [4.2, 7.32, 18.18], [1.68, 5.86, 18.19], [4.21, 4.41, 18.19], [2.14, 2.14, 0.65], [3.38, -0.03, 0.66], [0.83, -0.04, 0.66], [-0.4, 2.19, 0.65], [3.4, 1.39, 2.72], [2.13, 3.57, 2.72], [-0.39, 3.58, 2.7], [0.88, 1.38, 2.72], [-0.37, 0.58, 4.76], [-1.64, 2.8, 4.74], [0.9, 2.8, 4.77], [2.15, 0.62, 4.83], [0.91, -0.12, 6.94], [-0.37, 1.98, 6.74], [2.14, 2.05, 6.92], [3.44, -0.14, 6.86], [3.4, 1.25, 8.94], [2.35, 3.48, 8.97], [1.3, 2.7, 11.21], [2.57, 0.31, 11.15], [0.66, 0.88, 9.85], [-1.31, 2.42, 11.14], [-0.39, 6.52, 0.64], [0.86, 4.35, 0.66], [-1.7, 4.34, 0.65], [-2.93, 6.57, 0.66], [0.88, 5.77, 2.71], [-0.4, 7.94, 2.71], [-2.92, 7.96, 2.72], [-1.66, 5.76, 2.7], [-2.91, 5.0, 4.76], [-4.17, 7.19, 4.79], [-1.64, 7.17, 4.77], [-0.36, 5.0, 4.75], [-1.62, 4.22, 6.77], [-2.9, 6.4, 6.84], [-0.34, 6.39, 6.81], [0.96, 4.25, 6.79], [-2.82, 7.75, 8.93], [-1.56, 5.62, 8.82], [0.98, 5.69, 8.9], [-0.35, 7.74, 8.89], [-1.36, 6.96, 11.02], [-0.17, 4.75, 11.08], [-2.63, 4.88, 10.84], [-3.92, 7.01, 11.08], [4.67, 6.52, 0.64], [5.91, 4.35, 0.65], [3.35, 4.34, 0.65], [2.13, 6.57, 0.66], [5.94, 5.76, 2.7], [4.66, 7.95, 2.7], [2.14, 7.97, 2.73], [3.41, 5.77, 2.7], [2.18, 5.01, 4.76], [0.9, 7.19, 4.8], [3.43, 7.19, 4.78], [4.69, 4.99, 4.78], [3.46, 4.22, 6.85], [2.2, 6.44, 6.85], [4.73, 6.41, 6.83], [5.97, 4.19, 6.83], [2.21, 7.84, 8.96], [3.52, 5.65, 8.9], [5.95, 5.52, 8.92], [4.72, 7.81, 8.87], [3.83, 6.96, 11.05], [4.92, 4.7, 11.05], [2.3, 5.04, 10.92], [1.04, 7.15, 11.05], [-0.19, 3.28, 8.93]]}, "run_times": ["search for forms and paths on the learned potential PET-MAD, 22 runs (107 to 148 atoms): 2 to 2,418 s each on 8 vCPUs (AMD EPYC, Intel Xeon).", "search for forms and paths on the learned potential PET-MAD, 3 runs (146 to 148 atoms): 2 to 2,254 s each on 16 vCPUs (AMD EPYC).", "force constants on the learned potential PET-MAD, from which DFT's optimiser starts, 19 runs (146 to 148 atoms): 57 to 246 s each on 8 vCPUs (AMD EPYC, Intel Xeon).", "r²SCAN relaxations of forms, paths and saddles in the DFT code, 25 runs (146 to 148 atoms): 16 to 82 s each on one H100.", "r²SCAN single point, with a search for lower electronic states, in the DFT code, 19 runs (107 to 147 atoms): 37 to 62 s each on one H100.", "PBEsol stresses of the perfect crystal, for its lattice, in the DFT code (1 atoms): 4 s on 16 vCPUs (AMD EPYC).", "PBEsol single point, with a search for lower electronic states, in the DFT code, 9 runs (107 to 147 atoms): 24 to 37 s each on one H100.", "RPBE stresses of the perfect crystal, for its lattice, in the DFT code (1 atoms): 5 s on 16 vCPUs (AMD EPYC).", "RPBE single point, with a search for lower electronic states, in the DFT code, 9 runs (107 to 147 atoms): 26 to 34 s each on one H100.", "r²SCAN single point, with a search for lower electronic states, in the DFT code (147 atoms): 46 s on one H200.", "PBEsol single point, with a search for lower electronic states, in the DFT code (147 atoms): 26 s on one H200.", "RPBE single point, with a search for lower electronic states, in the DFT code (147 atoms): 28 s on one H200.", "r²SCAN relaxations of forms, paths and saddles in the DFT code, 5 runs (107 to 108 atoms): 197 to 404 s each on 8 vCPUs (AMD EPYC 9755)."]}